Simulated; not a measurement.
{"formula": "RhIn5", "space_group": "Pmma", "property": "orbital make-up of the electronic states", "method": {"name": "r²SCAN, with Löwdin's projections of the states", "program": "our DFT code", "known_error": "In our tests on 61 crystals, our DFT code and VASP agreed within 0.05 eV on a centre and 1 point on a share nine times in ten, but another choice of orbitals often changes a share by 10 to 60% of itself, and typically moves a centre by 0.1 eV, or by 0.3 for an early metal's d and 0.7 for a metal's p."}, "notes": ["Our DFT code projects the states on free atoms' orbitals, made orthogonal by Löwdin's method, and our own script averages over energy, so counts and shares are approximate.", "A shell's centre is the mean energy of the middle 80% of its filled states, over all its element's atoms, and its marks are the means around their 10% and 90% points. Its count includes its share of the bonds, so a formally empty shell has one too.", "Energies are from the Fermi level, and states are counted down to −12 eV, or −17 for In 5s and In 5p. A shell may have gaps between its marks, so its centre is a mean and needn't be a level. Weight in a distant band can pull a mark far out, and the centre too.", "Densities of states are of both spins, and are converged to about 5%, except beside narrow peaks and in dips. Those at the Fermi level are averaged over about 0.1 eV, so beside a steep edge they take in its tail.", "The rest of the states lies in shells that aren't named, such as most elements' outer s, or in no orbital, as between the atoms. Most metals' empty p shells aren't projected on, so their neighbours' counts and shares take in part of that weight.", "These states are calculated without spin–orbit coupling, which would split In 5p."], "values": {"filled_shells": {"Rh 4d": {"electrons_per_atom": 8.5, "centre_eV": -2.56, "lower_mark_eV": -4.2, "upper_mark_eV": -1.2}, "In 5s": {"electrons_per_atom": 1.1, "centre_eV": -5.29, "lower_mark_eV": -8.7, "upper_mark_eV": -1.5}, "In 5p": {"electrons_per_atom": 1.8, "centre_eV": -3.54, "lower_mark_eV": -7.9, "upper_mark_eV": -0.6}}, "states_at_the_fermi_level_per_eV_per_atom": 0.34, "mean_states_per_eV_per_atom_in_ranges_from_the_fermi_level": {"−1.5 to 0 eV": 0.48, "−0.3 to 0 eV": 0.37, "0 to 0.3 eV": 0.31, "0 to 1.5 eV": 0.38}, "shares_at_the_fermi_level_percent": {"In 5p": 59, "In 5s": 21, "Rh 4d": 17, "the rest": 4}, "states_at_the_fermi_level_per_eV_per_atom_of_its_element": {"Rh 4d": 0.34, "In 5s": 0.084, "In 5p": 0.24}}, "structure": {"cell": {"a": 8.877, "b": 4.16, "c": 7.367}, "sites": [["Rh", "2e", 0.25, 0, 0.1989], ["In", "2a", 0, 0, 0], ["In", "2e", 0.25, 0, 0.5699], ["In", "2f", 0.25, 0.5, 0.9117], ["In", "4j", 0.0594, 0.5, 0.3128]], "relaxed_in": "r²SCAN", "starting_structure": "a calculated one from the Alexandria database"}, "ground_state": {"method": "r²SCAN", "program": "our DFT code", "energy_above_hull_meV_per_atom": 21, "magnetic_order": "none"}, "notes_on_the_results": {"notes": ["Within 1.5 eV of the Fermi level the density of states, per eV and atom and averaged over about 0.1 eV, is highest (0.64) at the lower end of that range. Within 1.5 eV of the Fermi level it is lowest (0.28) at +0.50 eV.", "The remaining notes are on the crystal's structure and ground state.", "Another structure of this formula, one built by analogy with a form of RhGa₅, in space group I4/mcm, lies 8 meV per atom below the crystal."]}, "run_times": {"this_property": ["Our DFT code, r²SCAN single point with density of states (12 atoms, 180 k-points, 1,152-point k-mesh for the density of states): 29 s on 16 vCPUs (AMD EPYC)."]}}